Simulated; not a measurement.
{"formula": "Ba2Y(CO3)2F3", "space_group": "Pbcn", "property": "point defect", "of": {"defect": "O vacancy", "site": ["O", "8d", 0.202, 0.1197, 0.8552]}, "method": {"name": "r²SCAN supercell at one k-point, searched from several starting structures in PBEsol, corrected for its size, and set against HSE06's band edges", "program": "VASP 6.6.1, with our DFT code for the band edges and the permittivity, and pydefect 0.10.1 for the correction", "known_error": "Seven anion vacancies' levels were 0.6 eV from measured ones on average; formation energies were 0.5 eV off for Schottky and Frenkel pairs, nearly all in halides, and a like calculation of neutral oxygen vacancies was 0.8 eV off."}, "notes": ["Charges from +2 to −2 were calculated, in a supercell of 112 atoms whose images lie 11.7 Å apart. There, at one mean-value k-point, away from Γ, VASP relaxed twelve defect structures with PBEsol, and then, with r²SCAN, the best at each charge that the defect held. A relaxation stops, often at its first step in the second functional, once it is predicted to gain under 4 meV more in the first or 8 meV in the second, and that gain is counted. One that runs out of steps may have up to 50 meV left. The size correction (after Kumagai and Oba) uses a static permittivity of 7.8 to 9.8 by axis. Of three sites it is on the one that is lowest at a charge of +2, by 0.01 and 0.34 eV in PBEsol. Its other charges were started only there, and on another site its levels may differ.", "The remaining notes are on the crystal's structure and ground state.", "The gap in r²SCAN is typically 20 to 30% too narrow, by our tests."], "caution": "Some of these results are doubtful; see the notes after them.", "structure": {"cell": {"a": 9.467, "b": 6.96, "c": 11.805}, "sites": [["Ba", "8d", 0.1203, 0.2382, 0.0711], ["Y", "4c", 0, 0.7726, 0.25], ["C", "8d", 0.1943, 0.4795, 0.3204], ["O", "8d", 0.0894, 0.4797, 0.8862], ["O", "8d", 0.1876, 0.4562, 0.7176], ["O", "8d", 0.202, 0.1197, 0.8552], ["F", "4c", 0, 0.1003, 0.25], ["F", "8d", 0.0941, 0.1504, 0.578]], "relaxed_in": "r²SCAN", "starting_structure": "a measured one from the Crystallography Open Database"}, "values": {"host_band_gap_eV": 7.36, "stable_charges": [2, 1, 0, -1, -2], "further_charges_may_be_stable": true, "transition_levels": [{"charges": "+2/+1", "above_valence_band_eV": 2.41, "below_conduction_band_eV": 4.96}, {"charges": "+1/0", "above_valence_band_eV": 2.95, "below_conduction_band_eV": 4.41}, {"charges": "0/-1", "above_valence_band_eV": 6.23, "below_conduction_band_eV": 1.14}, {"charges": "-1/-2", "above_valence_band_eV": 6.76, "below_conduction_band_eV": 0.6}], "formation_energy_with_fermi_level_at_valence_band_top_eV": {"+2": -3.2, "+1": -0.79, "0": 2.16, "-1": 8.39, "-2": 15.15}, "formation_energy_with_fermi_level_in_mid_gap_eV": 2.16, "growth_for_these_energies": {"favours_the_defect": "most", "chemical_potentials_from_elements_at_0_K_eV": {"O": -2.59}, "in_equilibrium_with": ["elemental C", "solid BaCO₃ from the Materials Project", "solid Ba₄Y₃F₁₇ from the Materials Project", "solid YOF from the Materials Project"]}, "opposite_growth": {"chemical_potentials_from_elements_at_0_K_eV": {"O": -1.1}, "in_equilibrium_with": ["O₂ gas at 1000 K and 1 bar"], "adds_to_formation_energy_eV": 1.49}, "unpaired_electrons": {"+2": 0, "+1": 1, "0": 0, "-1": 1, "-2": 0}, "capture_of_a_carrier": {"charge_before": 1, "captures": "electron", "zero_phonon_line_eV": 4.41, "relaxation_energy_eV": 1.91, "mean_phonon_energy_meV": 101, "huang_rhys_factor": null, "classical_barrier_to_nonradiative_capture_eV": 0.82, "emission_peak_if_radiative_eV": 2.51, "emission_width_at_300_K_eV": 1.06}}, "ground_state": {"method": "r²SCAN", "program": "our DFT code", "energy_above_hull_meV_per_atom": 0, "magnetic_order": "none"}, "notes_on_the_results": {"notes": ["Aligned by the mean electrostatic potential, HSE06's valence-band top lies 0.88 eV below r²SCAN's, and its conduction-band bottom 0.44 eV above r²SCAN's, whose gap is 6.05 eV with the supercell's settings. Unless it is said below, a deep level stays put while those edges move, so its depth changes by that edge's shift.", "At a charge of +2, one O atom nearby moves 1.3 Å, to lie between two empty sites, and then has 1 C at 1.17 Å. At a charge of +1, with one unpaired electron and 68% of the atoms' spin on one C and one O, one O atom nearby moves 1.1 Å, to lie between two empty sites, and then has 1 C at 1.24 Å. At a charge of 0, one O atom nearby moves 1.0 Å, to lie between two empty sites, and then has 1 C at 1.30 Å. At a charge of −1, with one unpaired electron and 50% of the atoms' spin on one C, its nearest C (at first 1.27 Å away) moves about 0.45 Å inwards. At a charge of −2, its nearest C (at first 1.27 Å away) moves about 0.35 Å inwards.", "At a charge of +1 the defect can capture an electron from the conduction-band bottom, which frees 4.41 eV. The atoms then move, by 3.9 amu^½ Å in mass-weighted distance, and give 1.91 eV to phonons, so the emission peaks at 2.51 eV. Of that relaxation, 0.43 eV is the correction for the cell's size, mostly for the ions' polarisation beyond it. The motion and its forces are only those within the cell. By the forces that set off that motion, the phonons' mean energy is 101 meV, and so the Huang–Rhys factor is 19. That makes the band 1.03 eV wide at half its height in the cold, and 1.06 eV at 300 K. The two states' parabolas cross 0.82 eV up, which is the classical barrier to capture without light. Any error in HSE06's gap passes into these energies. Stiff modes rule the phonons' mean energy, and far softer ones the atoms' motion, so that Huang–Rhys factor can't be trusted. The electron is taken from its band's edge, though by this method it first traps itself in this crystal, by 1.87 eV, which would lower the zero-phonon line by as much. In our tests in GaN, this method's emission peaks were 0.15 to 0.9 eV too low.", "With the Fermi level at the conduction-band bottom, F on O's site and a distant vacancy of F together cost 3.2 eV less, so there this vacancy may turn into such a pair.", "F₂ and O₂ are taken as no richer than at 1000 K and 1 bar, and all else is at 0 K. With the Fermi level less than 1.60 eV above the valence-band top its energy is below zero, so it would form until it had pushed the Fermi level back.", "By this method, the last electron at a charge of −1 and −2 is bound hardly more deeply, if at all, than one that traps itself in the perfect crystal, which gains 1.87 eV with its self-interaction avoided. So it may belong or pass to the host, and those charges may not be stable. Only the nearest neighbours are listed, so longer bonds may be left out. HSE06 often makes so wide a gap too narrow, by a few tenths of an eV or, in the widest, by over 2 eV, so levels may lie further from one edge or both than is given, and one just inside the true gap may be missed. The edges' error also passes into the formation energies of charged states, and of those with a shallow or localised carrier."]}, "run_times": {"this_property": ["Our DFT code, r²SCAN single point (56 atoms, 12 k-points): 17 s on 4 vCPUs (AMD EPYC 9R45).", "Our DFT code, HSE06 single point with band energies (56 atoms, 8 k-points, bands at 5 k-points): 6.5 min on 32 vCPUs (AMD EPYC).", "Our DFT code, r²SCAN single point with band energies (56 atoms, 45 k-points, bands at 4 k-points): 25 s on 16 vCPUs (AMD EPYC).", "Our DFT code, r²SCAN DFPT Γ-point phonons, permittivity and Born charges with their ground state (56 atoms, 12 k-points, further k-points of its own for the field's response): 4.3 min on 16 vCPUs (AMD EPYC).", "pydefect, finite-size charge corrections, 16 runs: 2 to 4 s each on 4 vCPUs, summing to 39 s.", "Its runs, timed or not, include those on the perfect crystal, and any on an element, but not those behind its hull of competing phases."]}}